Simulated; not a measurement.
{"formula": "SrDy2Al2O7", "space_group": "I4/mmm", "property": "infrared spectrum", "method": {"name": "r²SCAN, from the harmonic vibrations at Γ and the Born charges", "program": "our DFT code", "known_error": "In our tests of r²SCAN on 200 measured infrared and Raman lines of 41 crystals, half of the frequencies were within 1.6% and nine in ten within 7%, soft ones worst, but no intensity was compared with a measurement; none of those tests used our PAW files with 4f in the core."}, "notes": ["By symmetry, the optical modes are 4A1g + B1g + 5Eg, seen in Raman spectra alone; 5A2u + 6Eu, seen in infrared spectra alone; and B2u, seen in neither.", "Only a few kinds of bond are examined in naming a mode's motion, so it may also stretch others.", "The lines are at their harmonic, transverse frequencies. Stability away from Γ wasn't calculated. Intensities are areas, averaged over directions and for a mole of the formula as it's written. A relative one has the largest as 100, and is null where symmetry forbids the line. Brackets give the direction of the field that is absorbed. Only the main shares of the kinetic energy are given.", "The remaining notes are on the crystal's structure and ground state.", "Dy is calculated as trivalent, with its 4f electrons held in the core, so their moment and levels are left out. Its PAW file is pslibrary's, regenerated with an added f projector that was set by agreement with VASP.", "The gap in r²SCAN is usually too narrow, but the 4f levels that are left out, above all Pr's and Tb's, can really lie inside a wide gap, and make the real one narrower still."], "caution": "Some of these results are doubtful; see the notes after them.", "values": {"infrared_active_lines": 11, "strongest_line_cm-1": 469, "its_intensity_km_per_mol": 2803, "total_intensity_km_per_mol": 9397, "highest_polar_longitudinal_frequency_cm-1": 807, "lines": [{"frequency_cm-1": 73, "symmetry": "Eg", "relative_intensity": null, "raman_active": true, "kinetic_energy": "Dy 93%"}, {"frequency_cm-1": 102, "symmetry": "Eu (⊥ c)", "relative_intensity": 12, "raman_active": false, "kinetic_energy": "Sr 43%, Dy 36%, O 19%"}, {"frequency_cm-1": 159, "symmetry": "Eu (⊥ c)", "relative_intensity": 59, "raman_active": false, "kinetic_energy": "O 58%, Sr 38%"}, {"frequency_cm-1": 163, "symmetry": "A2u (∥ c)", "relative_intensity": 12, "raman_active": false, "kinetic_energy": "Sr 75%"}, {"frequency_cm-1": 196, "symmetry": "A1g", "relative_intensity": null, "raman_active": true, "kinetic_energy": "Dy 90%"}, {"frequency_cm-1": 219, "symmetry": "Eg", "relative_intensity": null, "raman_active": true, "kinetic_energy": "O 76%, Al 23%"}, {"frequency_cm-1": 235, "symmetry": "A2u (∥ c)", "relative_intensity": 7, "raman_active": false, "kinetic_energy": "Al 43%, O 32%, Dy 19%"}, {"frequency_cm-1": 283, "symmetry": "Eu (⊥ c)", "relative_intensity": 4, "raman_active": false, "kinetic_energy": "O 70%, Al 20%"}, {"frequency_cm-1": 322, "symmetry": "A1g", "relative_intensity": null, "raman_active": true, "kinetic_energy": "Al 65%, O 27%"}, {"frequency_cm-1": 335, "symmetry": "Eg", "relative_intensity": null, "raman_active": true, "kinetic_energy": "O 81%"}, {"frequency_cm-1": 353, "symmetry": "B2u", "relative_intensity": null, "raman_active": false, "kinetic_energy": "O 100%"}, {"frequency_cm-1": 363, "symmetry": "B1g", "relative_intensity": null, "raman_active": true, "kinetic_energy": "O 100%"}, {"frequency_cm-1": 364, "symmetry": "Eu (⊥ c)", "relative_intensity": 0, "raman_active": false, "kinetic_energy": "O 98%"}, {"frequency_cm-1": 365, "symmetry": "A2u (∥ c)", "relative_intensity": 97, "raman_active": false, "kinetic_energy": "O 54%, Al 35%", "motion": "stretches Al–O"}, {"frequency_cm-1": 463, "symmetry": "Eg", "relative_intensity": null, "raman_active": true, "kinetic_energy": "O 53%, Al 47%"}, {"frequency_cm-1": 469, "symmetry": "Eu (⊥ c)", "relative_intensity": 100, "raman_active": false, "kinetic_energy": "O 51%, Al 48%"}, {"frequency_cm-1": 517, "symmetry": "A1g", "relative_intensity": null, "raman_active": true, "kinetic_energy": "O 98%", "motion": "stretches Al–O"}, {"frequency_cm-1": 622, "symmetry": "A2u (∥ c)", "relative_intensity": 1, "raman_active": false, "kinetic_energy": "O 97%"}, {"frequency_cm-1": 640, "symmetry": "A1g", "relative_intensity": null, "raman_active": true, "kinetic_energy": "O 68%, Al 30%"}, {"frequency_cm-1": 703, "symmetry": "A2u (∥ c)", "relative_intensity": 6, "raman_active": false, "kinetic_energy": "O 90%", "motion": "stretches Al–O"}, {"frequency_cm-1": 738, "symmetry": "Eg", "relative_intensity": null, "raman_active": true, "kinetic_energy": "O 85%, Al 15%", "motion": "stretches Al–O"}, {"frequency_cm-1": 739, "symmetry": "Eu (⊥ c)", "relative_intensity": 39, "raman_active": false, "kinetic_energy": "O 85%, Al 15%", "motion": "stretches Al–O"}]}, "structure": {"cell": {"a": 3.689, "c": 19.473}, "sites": [["Sr", "2a", 0, 0, 0], ["Dy", "4e", 0, 0, 0.1816], ["Al", "4e", 0, 0, 0.4036], ["O", "2b", 0, 0, 0.5], ["O", "4e", 0, 0, 0.2952], ["O", "8g", 0, 0.5, 0.1059]], "relaxed_in": "r²SCAN", "starting_structure": "a calculated one from the Open Quantum Materials Database"}, "ground_state": {"method": "r²SCAN", "program": "our DFT code", "energy_above_hull_meV_per_atom": 0, "magnetic_order_without_4f_moments": "none"}, "repeats": [{"of": "the infrared spectrum", "report": ["Where the record gives no value, any figure that this repeat has for it isn't a value either.", "The force constants were calculated again, by displacements in VASP with r²SCAN, on the first calculation's structure, with no atom relaxed again. The highest mode lies at 744 cm⁻¹. The line at 469 cm⁻¹ moves to 468. The strengths rest on Born charges from finite fields in VASP with r²SCAN. The strongest line, at 468 cm⁻¹ and of symmetry Eu, has 2763 km/mol for each formula unit. All the infrared modes together have 9379, or 70.78 km/mol for each Å³. The strongest has 29% of the whole spectrum's strength. The next, at 364 cm⁻¹, is 96% as strong as the strongest, so a small error could make them change places.", "The f projector that our DFT code uses for Dy was set by agreement with VASP, so the two codes aren't wholly independent here."]}], "notes_on_the_results": {"notes": ["The second strongest line, at 365 cm⁻¹, is 97% as strong as the strongest, so a small error could make them change places.", "The Born charges, as means over directions and each element's atoms, are 2.75 for Sr, 3.61 for Dy, 3.00 for Al and −2.28 for O. A line's dipole needn't follow from the mean Born charges, since their principal values run from −2.94 to −2.01 for O."]}, "run_times": {"this_property": ["Our DFT code, r²SCAN DFPT Γ-point phonons, permittivity and Born charges with their ground state (12 atoms, 72 k-points, 72-point k-mesh for the field's response in a reduced basis, 400-point k-mesh for the sum of the electric susceptibility): 2.4 min on 16 vCPUs (AMD EPYC)."]}}